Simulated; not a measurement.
{"subject": "Diffusion of one Y adatom on 4H-SiC(0001), with one H on each top Si atom", "series": ["Adatoms on 4H-SiC(0001), with one H on each top Si atom, in which the adatom changes"], "substrate": "The cell has C₄₈H₂₄Si₄₈ and one adatom, in 10.65 × 10.65 Å at 120°, and is 26.3 Å high. The slab was cut from the bulk crystal, with 4 bilayers and an H-capped back. The lowest bilayer and its H are held. Its lattice constants are r²SCAN+rVV10's. It ends on a hexagonally stacked bilayer, which is one of this polytype's two sorts of terrace. The clean slab was relaxed in each semilocal method, also from one random shake, which found nothing lower by over 0.02 eV.", "method": {"r²SCAN+rVV10": "Plane-wave PAW in the DFT code, with a cutoff of 510 eV (the middle of a smooth one), 2 × 2 k-points centred on Γ, Gaussian smearing of 0.01 eV extrapolated to zero, and a dipole correction. Spin is collinear, with a free moment. Each site and saddle is converged to 0.03 eV/Å on DFT's own forces, and each saddle's DFT curvature along its path is negative or nearly zero, unless a doubt says otherwise. Forces had an SCF tolerance of 1e-6 eV an atom, which is looser than the default. Each energy had the default, and the program's search for lower electronic states.", "rev-vdW-DF2": "Converged in the same way in the same cell, with a cutoff of 510 eV. Its points began at r²SCAN+rVV10's, and it had no search of its own for other sites or paths.", "PBEsol": "Converged in the same way in the same cell, with a cutoff of 510 eV. Its points began at r²SCAN+rVV10's, and it had no search of its own for other sites or paths.", "HSE06+D3(BJ)": "Single points on r²SCAN+rVV10's structures, at 510 eV, with the search for lower electronic states. D3 has its published weights, under which its coefficients can jump along a path, so the barriers are HSE06's without it. Only each route's highest saddle was repeated.", "search": "The learned potential PET-MAD-S v1.6.0, corrected to this case's 238 r²SCAN+rVV10 points, proposed the structures. From 6 unlike places it found 0 sites and traced 0 paths between sites. Exchange with the surface's atoms isn't covered. Every energy here is DFT's, but which sites a saddle joins, and the stability of each point in other directions, rest on that corrected potential. Two uncorrected potentials also relaxed starts on and between the surface's caps, and gave no new low site. Routes that stop at a minimum beneath the surface weren't sought.", "left_out": "The energies have no zero-point or thermal part, and no spin–orbit coupling. The cell is neutral, and the surface has no defects but those named."}, "known_errors": ["Against 87 measured barriers on flat faces, mostly of metals, r²SCAN+rVV10's median error is 26% (0.08 eV), more often too high than too low, which misses our mark of 20%. Between cases that share an adatom or a substrate and differ by over 0.1 eV, it has the right order in 169 of 186 pairs, with a mean error of 47% of the mean difference. The measurements have errors too, and those of different laboratories sometimes differ severalfold. Only 9 of them aren't on metals (Ge(001), Si(001), TiO2(110), graphene), and there the median error is 31% (0.09 eV), or 26% in PBEsol.", "Against 26 measured adsorption energies of metal atoms, nearly all on metals, r²SCAN+rVV10's median error is 26% (0.53 eV; always guessing the measured median gives 15%), and it binds too strongly in 21. That misses our mark of 10%.", "A harder search from other starts, begun on another potential, was made for 19 random cases of this sort (4 slower ones, on the less symmetric faces above all, had not ended, and may do worse). It changed 1 of 18 barriers by over 0.03 eV (+0.12 eV), and 3 more had a value in only one of the searches. Rearranged structures are only met by chance, and it met one over 0.1 eV below the usual search's lowest in 4 of those cases. In one its lowest site was 0.1 eV (3%) lower.", "Thicker or wider slabs of this sort weren't tried with an adatom."], "meanings": "An adsorption energy is from the clean slab and the free atom, and is negative where the atom binds. A barrier for hopping is the highest saddle on the lowest route that was found from the adatom's lowest site to a copy of it, less that site's energy. A structure counts as rearranged, and not as a site, if an atom of the slab has left its place, or if the adatom lies over 2 Å below where it would touch the slab from above (by covalent radii). Hydrogen isn't counted in that height, and at a site the hydrogens may have turned, and one may have left its atom, by up to 4.2 Å.", "energies_eV": {"adsorption energy in the rearranged structure": {"r²SCAN+rVV10": -1.911, "rev-vdW-DF2": -1.831, "PBEsol": -2.178, "HSE06+D3(BJ)": -2.106}}, "not_found": ["r²SCAN+rVV10 has no barrier for hopping in the easiest direction, as the starts that were followed sank or reacted on the learned potential. That is no proof that DFT has no site on the surface."], "agreement_between_methods": ["They agree on the sign of each energy that more than one of them gives."], "sites_and_saddles_in_r²SCAN+rVV10": {"rearranged structure": {"nearest_neighbours_A": "1 H at 1.99, 2 H at 2.23, 1 Si at 2.74, 1 C at 3.00, 2 Si at 3.11", "height_over_the_clean_slab's_outermost_atom_A": 0.91, "most_displaced_atom_of_the_slab": "H, by 2.92 Å, with its neighbours 1 Y at 1.99 Å", "adatom's_Bader_charge_e": 1.64, "adatom's_Hirshfeld_moment_muB": 0.54, "cell's_moment_muB": 1.0, "highest_filled_and_lowest_empty_level_at_the_sampled_k_points_from_the_vacuum_eV": {"r²SCAN+rVV10": [-4.15, -3.59], "HSE06+D3(BJ)": [-4.25, -3.39]}, "atoms_around_the_adatom_A": "Y 0.00 0.00 0.00; H 0.32 -0.59 1.88; H -2.01 0.27 -0.91; H 0.77 1.88 -0.91; Si 0.79 -1.38 -2.24; C -0.11 0.19 -2.99; Si 0.80 1.72 -2.46; Si -1.89 0.17 -2.46; H 3.45 0.18 -0.89; H -1.88 -2.90 -0.89; H -1.85 3.20 -0.91; Si 3.44 0.15 -2.39; C 2.56 -1.37 -3.01; Si -1.85 -2.90 -2.39; C -0.09 -2.91 -3.01"}}, "clean_surface": {"band_edges_on_a_Γ_centred_3x3_mesh_from_the_vacuum_eV": {"r²SCAN+rVV10": [-6.13, -3.29], "HSE06+D3(BJ)": [-6.49, -3.07]}, "the_same_at_the_k_points_of_the_adatom's_runs,_which_can_miss_the_edges": {"r²SCAN+rVV10": [-6.13, -3.29], "HSE06+D3(BJ)": [-6.49, -3.07]}}, "free_atom": {"moment_muB": {"r²SCAN+rVV10": 1.0, "rev-vdW-DF2": 1.0, "PBEsol": 1.0, "HSE06+D3(BJ)": 1.0}}, "run_times": ["r²SCAN+rVV10 relaxation of a clean slab (120 atoms): 69 s on 16 vCPUs (AMD EPYC).", "search for sites and paths on the learned potential PET-MAD-S v1.6.0 (121 atoms): 140 s on 16 vCPUs (AMD EPYC).", "r²SCAN+rVV10 single points that steer the search in the DFT code, 27 runs (121 atoms): 9 to 48 s each on one H100.", "search for sites and paths on the learned potential PET-MAD-S v1.6.0, corrected to the DFT points so far, 9 runs (121 atoms): 160 to 8,588 s each on 16 vCPUs (AMD EPYC, Intel Xeon).", "r²SCAN+rVV10 points that settle a minimum, and its search for lower states, in the DFT code, 12 runs (121 atoms): 35 to 152 s each on one H100.", "r²SCAN+rVV10 points that settle a saddle, and its search for lower states, in the DFT code, 11 runs (121 atoms): 39 to 232 s each on one H100.", "search for sites between the caps, on the learned potential PET-MAD-S v1.6.0 (121 atoms): 64 s on 16 vCPUs (AMD EPYC).", "search for sites between the caps, on the learned potential PET-OMat-S v1.0.0 (121 atoms): 54 s on 16 vCPUs (Intel Xeon).", "r²SCAN+rVV10 single point of a clean slab, with the search for lower states, in the DFT code (120 atoms): 82 s on 16 vCPUs (AMD EPYC).", "r²SCAN+rVV10 states of a free atom in the DFT code (1 atoms): 197 s on 8 vCPUs (Intel Xeon).", "r²SCAN+rVV10 single point of a clean slab, for its band edges, in the DFT code (120 atoms): 12 s on one H200.", "rev-vdW-DF2 relaxation of a clean slab, 2 runs (120 atoms): 32 to 186 s each on 16 vCPUs (Intel Xeon, Intel Xeon 6975P-C).", "rev-vdW-DF2 single point of a clean slab, with the search for lower states, in the DFT code (120 atoms): 129 s on 16 vCPUs (Intel Xeon).", "rev-vdW-DF2 states of a free atom in the DFT code (1 atoms): 54 s on 8 vCPUs (AMD EPYC 9755).", "rev-vdW-DF2 points that settle a minimum, and its search for lower states, in the DFT code (121 atoms): 29 s on one H100.", "PBEsol relaxation of a clean slab, 2 runs (120 atoms): 14 to 62 s each on 16 vCPUs (AMD EPYC, Intel Xeon 6975P-C).", "PBEsol single point of a clean slab, with the search for lower states, in the DFT code (120 atoms): 102 s on 16 vCPUs (Intel Xeon).", "PBEsol states of a free atom in the DFT code (1 atoms): 20 s on 8 vCPUs (AMD EPYC 9755).", "PBEsol points that settle a minimum, and its search for lower states, in the DFT code (121 atoms): 34 s on one H100.", "HSE06+D3(BJ) single point of a clean slab, with the search for lower states, in the DFT code (120 atoms): 382 s on 32 vCPUs (AMD EPYC).", "HSE06+D3(BJ) states of a free atom in the DFT code (1 atoms): 75 s on 8 vCPUs (Intel Xeon 6975P-C).", "HSE06+D3(BJ) single point of a clean slab, for its band edges, in the DFT code (120 atoms): 96 s on 32 vCPUs (AMD EPYC 9755).", "HSE06+D3(BJ) single points, with the search for lower states, in the DFT code (121 atoms): 31 s on one H100."]}